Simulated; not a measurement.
{"formula": "La3Ir0.125Nb0.875O7", "space_group": "Cmcm", "property": "random alloy", "of": {"alloy": "La3Ir1-xNbxO7", "x": 0.875}, "method": {"name": "r²SCAN on a special quasirandom cell of 88 atoms, at 0 K and without the entropy of mixing; the gap is HSE06's without spin–orbit coupling, from that cell's highest filled level to its lowest empty one", "program": "The DFT code, and icet 4.0 for the arrangement", "known_error": "In our one test on a magnet of a 4d or 5d metal HSE06's gap was about 2 eV wider than the measured one, and in 44 magnetic insulators of 3d metals it missed by 0.7 eV on average."}, "notes": ["The gap is that of one small arrangement, whose outermost levels may lie on a few atoms, so it can differ in a larger cell.", "In our tests two codes' mixing energies differed by up to 1.3 meV per atom, which here would be 0.13 eV in the interaction parameter.", "Without a U, r²SCAN's gap in a compound with moments on an open d shell can be several times too narrow, or missing.", "HSE06 can hold up the moments of an open d shell, and open a false gap in a compound that is really a metal, or make a real gap far too wide.", "r²SCAN can choose the wrong magnetic order for an end member, or give one to a crystal that really has none.", "Spin–orbit coupling is left out, though it is strong on Ir, and can change or remove the moments, and with them the order and any gap.", "The cell holds a single Ir atom, so it shows an isolated impurity and no clusters.", "The distances are means over each shared site's 6 nearest atoms.", "The formation energy is relative to double hcp La, fcc Ir, bcc Nb and O₂ molecules."], "structure": {"cell": {"a": 11.176, "b": 7.618, "c": 7.757}, "sites": [["La", "4a", 0, 0, 0], ["La", "8g", 0.2254, 0.3014, 0.25], [{"Ir": 0.125, "Nb": 0.875}, "4b", 0, 0.5, 0], ["O", "4c", 0, 0.4329, 0.25], ["O", "8g", 0.1309, 0.0259, 0.25], ["O", "16h", 0.1251, 0.3182, 0.5357]], "relaxed_in": "r²SCAN", "starting_structure": "one between the relaxed La3IrO7 and La3NbO7, both begun in the structure of La3IrO7, which is a calculated one from the Materials Project"}, "values": {"band_gap_eV": 1.84, "mixing_energy_meV_per_atom": -0.3, "interaction_parameter_eV_per_shared_site": -0.029, "formation_energy_eV_per_atom": -3.486, "net_spin_moment_μB_per_atom": null, "mean_sizes_of_spin_moments_in_atomic_spheres_μB": {"Ir": 0.81}, "density_g_per_cm3": 6.38, "volume_Å3_per_atom": 15.01, "volume_above_vegards_law_percent": 0.6, "mean_nearest_neighbour_distances_Å": {"Ir–O": 1.98, "Nb–O": 2.0}}, "ground_state": {"method": "r²SCAN", "program": "dft", "energy_above_hull_meV_per_atom": 2}, "notes_on_the_results": {"notes": ["By a learned potential, La3IrO7 would distort in this structure and gain 2 meV per atom. Its energy and volume leave that out, while the alloy's cell was free to distort, so the mixing energy may be too low, and the departure from Vegard's law may be the distortion's.", "By a learned potential, La3NbO7 would distort in this structure and gain 4 meV per atom. Its energy and volume leave that out, while the alloy's cell was free to distort, so the mixing energy may be too low, and the departure from Vegard's law may be the distortion's.", "The cell's spins were started in the antiferromagnetic order that was found for La3IrO7. No other start was tried, so a lower state may exist, and a real alloy's spins may be disordered. The mixing energy is taken from each end member's own lowest state, which for La3NbO7 has no moments.", "The cell's net moment of 0.02 μB per atom doesn't count as a value, since it depends on how this one arrangement shares the atoms between the two directions of spin.", "The structure is the supercell's average, in La3IrO7's symmetry, and the atoms lie up to 0.23 Å from its sites. A learned potential took the relaxation's first steps, and DFT finished it."]}, "run_times": {"this_property": ["r²SCAN single point, 2 runs (22 atoms): 17 s (96 k-points, light settings) and 27 s (36 k-points, spin-polarised) on 4 vCPUs (AMD EPYC).", "r²SCAN single point, 16 runs (spin-polarised): from 9 s (22 atoms, 96 k-points, light settings) to 61 s (44 atoms, 160 k-points) on 16 vCPUs (AMD EPYC), summing to 6.2 min.", "r²SCAN relaxation, 2 runs (spin-polarised): 24 s (44 atoms, 36 k-points, 4 steps) and 33 s (22 atoms, 128 k-points, 8 steps) on 16 vCPUs (AMD EPYC).", "r²SCAN single point with band energies, 3 runs (44 atoms, 160 k-points, spin-polarised): from 72 s (bands at 17 k-points) to 2.2 min (bands at 65 k-points) on 16 vCPUs, summing to 5.0 min.", "r²SCAN single point with band energies (44 atoms, 24 k-points, bands at 12 k-points, spin-polarised): 88 s on 4 vCPUs (Intel Xeon Platinum 8488C).", "r²SCAN+SOC single point with band energies (44 atoms, 24 k-points, bands at 12 k-points): 11 min on 16 vCPUs (AMD EPYC).", "The learned potential PET-MAD, first guess at the structure, which DFT may not use (22 atoms): 14 s on 4 vCPUs (Intel Xeon).", "r²SCAN single point, 3 runs (22 atoms): from 24 s (128 k-points) to 27 s (36 k-points, spin-polarised) on 4 vCPUs (Intel Xeon), summing to 77 s.", "r²SCAN single point (88 atoms, 45 k-points, spin-polarised): 7.3 min on 16 vCPUs (Intel Xeon).", "r²SCAN relaxation, 2 runs: 8 s (22 atoms, 36 k-points, 5 steps) and 7.5 min (88 atoms, 18 k-points, spin-polarised, 8 steps) on 16 vCPUs (Intel Xeon).", "r²SCAN relaxation (22 atoms, 16 k-points, 5 steps): 14 s on 4 vCPUs (Intel Xeon).", "r²SCAN single point with band energies, 4 runs: from 12 s (22 atoms, 36 k-points, bands at 26 k-points) to 18 min (88 atoms, 45 k-points, bands at 89 k-points, spin-polarised) on 16 vCPUs (Intel Xeon), summing to 25 min.", "The learned potential PET-OMat, relaxations of the shaken end members, with the choice of their supercell (88 atoms): 1.9 min on 4 vCPUs (AMD EPYC).", "icet and the learned potential PET-OMat, search for a special quasirandom structure, and its relaxation to start DFT from (88 atoms): 86 s on 4 vCPUs (AMD EPYC).", "r²SCAN relaxation, unconverged (88 atoms, 18 k-points, spin-polarised, 7 steps): 12 min on 16 vCPUs (Intel Xeon).", "HSE06 single point with band energies (88 atoms, 6 k-points, bands at 1 k-point, spin-polarised): 2.8 min on 32 vCPUs (AMD EPYC).", "Together these used 22 vCPU-hours.", "Of these, the runs added for a random alloy's supercell (methods run: r²SCAN, a learned potential, HSE06) used 19 vCPU-hours.", "A calculation may also rest on runs that weren't added for it.", "Its runs, timed or not, include those on its pure end members."]}}